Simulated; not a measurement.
{"formula": "NpP2O6F2", "space_group": "C2/m", "property": "magnetic ground state among collinear orders", "method": {"name": "r²SCAN+rVV10", "program": "dft", "known_error": "On compounds of Ce, Yb and the actinides in our tests, it told rightly whether a magnet has a net moment or is an antiferromagnet in 29 of 41, and gave moments to 30 of 43 that have no magnetic order."}, "notes": ["The moments are spins alone, and a site's is that within a sphere whose radius is about 0.4 of its atom's shortest bond.", "The values with spin–orbit coupling rest on a further run, with no atom moved and the spins started along c. All the others leave it out. A small change in an actinide's spin doesn't show that the coupling matters little.", "A partly filled 5f shell has several states in r²SCAN, and a calculation can end in one that is up to 0.1 eV per atom above the lowest, with another gap and another ranking of the magnetic orders. An order of the 5f electrons can distort a crystal far more here than it really does: in our tests it strained a cubic one by 3.5%.", "The moments on neptunium are the spins alone, without the orbital moment, which opposes the spin and is usually as large or larger. The real moments on neptunium, and their order, may be quite different, or they may vanish.", "r²SCAN puts the filled 5f levels of neptunium too high and the empty ones too low, so the real gap may be much wider than r²SCAN's, as it was by 1.5 to 2 eV in our tests of three dioxides.", "With spin–orbit coupling a gap in r²SCAN+rVV10 is usually too narrow, so it needn't be nearer the real one than the gap without."], "caution": "Some of these results are doubtful; see the notes after them.", "values": {"magnetic_order": "antiferromagnetic", "kind_of_order_is_decided_in_this_method": true, "net_moment_μB_per_formula_unit": 0.0, "site_moments_μB": {"Np": [2.6, -2.6]}, "with_spin_orbit": {"sizes_of_spin_moments_μB": {"Np": 2.47}}, "without_it_on_the_same_k_points": {"sizes_of_spin_moments_μB": {"Np": 2.6}}, "list_of_orders": [{"order": "the ground state's order (spins opposed in all of the Np–Np pairs at 5.30 Å and none at 5.73 Å)", "energy_meV_per_magnetic_atom": 0.0}, {"order": "parallel spins", "energy_meV_per_magnetic_atom": 0}, {"order": "spins opposed in none of the Np–Np pairs at 5.30 Å and half at 5.73 Å", "energy_meV_per_magnetic_atom": 0.2}, {"order": "spins opposed in all of the Np–Np pairs at 5.30 Å and all at 5.73 Å", "energy_meV_per_magnetic_atom": 0.4}]}, "structure": {"cell": {"a": 9.867, "b": 5.745, "c": 5.333, "beta": 90.56}, "sites": [["Np", "2a", 0, 0, 0], ["P", "4i", 0.3259, 0, 0.3003], ["O", "4i", 0.173, 0, 0.2721], ["O", "8j", 0.1092, 0.2795, 0.7955], ["F", "4i", 0.3523, 0, 0.5881]], "relaxed_in": "r²SCAN+rVV10", "starting_structure": "a calculated one, made by putting other elements into a structure from the Materials Project or the Crystallography Open Database and relaxing it with the learned potential PET-OMat"}, "ground_state": {"method": "r²SCAN+rVV10", "program": "dft", "energy_above_hull_meV_per_atom": 0}, "notes_on_the_results": {"notes": ["By their coarse meshes of k-points, the list's energies can be several meV off.", "The lowest orders that were compared lie within 1 meV per magnetic atom of each other, so in this method the crystal would order only below about 10 K, if at all, unless other pairs of spins couple more strongly.", "The crystal's relaxation began in space group P-3m1 with 11 atoms in the primitive cell, and didn't keep that symmetry.", "Spins are opposed in all of the Np–Np pairs at 5.33 Å and in none at 5.71 Å. The spins form alternating (001) layers, 5.3 Å apart.", "This is the lowest state found from 16 collinear starts. The list's distances and energies, per Np, are from rougher runs with fewer k-points, on one structure close to the final one. With the two compared states relaxed and with the full k-points, this state lies 1.9 meV per Np below parallel spins. The list leaves out further states, from +0.5 up.", "The starting structure's symmetry leaves electrons in a partly filled degenerate level, so strains that split it were tried too, and led to this state. Parallel spins weren't found with the same distortion, so the small difference between the two may hold more than a coupling of the spins.", "Spin–orbit coupling, which the search of orders leaves out, splits an f shell's levels by itself, so the real crystal may gain nothing by distorting."]}}